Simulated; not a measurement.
{"formula": "Ni2NbGa", "space_group": "Fm-3m", "property": "relaxed structure and ground state", "method": {"name": "PBE", "program": "dft", "in_general": "The crystal is relaxed with density functional theory in a plane-wave PAW code, using PBE, a GGA functional, with spin. DFT starts from a learned potential's guess (PET-MAD or PET-OMat) where that lies near the starting structure, and from the starting structure too where the guess goes far. A few collinear magnetic orders are tried wherever a moment survives, and the relaxation keeps the starting symmetry unless such an order lowers it. All this is at 0 K, for perfectly ordered crystals, without zero-point energy, spin–orbit coupling, a Hubbard U or long-range dispersion forces."}, "values": {"volume_Å3_per_atom": 13.42, "density_g_per_cm3": 8.66, "formation_energy_eV_per_atom": -0.346, "band_gap_eV": 0.0, "magnetic_order": "none"}, "structure": {"cell": {"a": 5.989}, "sites": [["Ni", "8c", 0.25, 0.25, 0.25], ["Nb", "4a", 0, 0, 0], ["Ga", "4b", 0.5, 0.5, 0.5]], "relaxed_in": "PBE", "starting_structure": "a calculated one from the Materials Project", "before_relaxation": {"space_group": "Fm-3m", "cell": {"a": 5.947}, "sites": [["Ni", "8c", 0.25, 0.25, 0.25], ["Nb", "4a", 0, 0, 0], ["Ga", "4b", 0.5, 0.5, 0.5]]}}, "notes_on_the_results": {"notes": ["Relaxed Ni₂NbGa: space group Fm-3m, 4 atoms in the primitive cell, 13.42 Å³ per atom, 8.66 g/cm³", "Neighbours: Ni has 4 Nb at 2.59 Å, 4 Ga at 2.59 Å and 6 Ni at 2.99 Å. Nb has 8 Ni at 2.59 Å and 6 Ga at 2.99 Å. Ga has 8 Ni at 2.59 Å and 6 Nb at 2.99 Å.", "Formation energy: −0.346 eV per atom, from ferromagnetic fcc Ni (space group Fm-3m), bcc Nb (space group Im-3m) and α-Ga (space group Cmce).", "Magnetism: no moments. No lower state came from starting with parallel or opposed spins.", "Band gap (PBE): none, so it is a metal. The density of states at the Fermi level, averaged over about 0.1 eV, is 0.57 per eV per atom."]}, "run_times": {"this_calculation": ["PBE single point, 10 runs: from 4 s (4 atoms, 9×9×9 k-mesh, spin-polarised, light settings) to 18 s (8 atoms, 432 k-points, spin-polarised, light settings) on 4 vCPUs, summing to 85 s.", "PBE relaxation, 2 runs (4 atoms): 9 s (16×16×16 k-mesh, 4 steps) and 13 s (9×9×9 k-mesh, 5 steps) on 4 vCPUs.", "PBE single point with band energies (4 atoms, 9×9×9 k-mesh, bands at 145 k-points): 6 s on 4 vCPUs (Intel Xeon).", "Together these used 7.5 vCPU-minutes."]}}